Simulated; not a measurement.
{"guest": "C", "face": "IrSi(011)", "about": "C on the face and between the atoms under it. That bears on whether it gathers at the face of a growing film of IrSi, or is buried in it. The face was cut from the crystal with a = 5.56, b = 3.29, c = 6.27 Å, with Si outermost.", "coverage": "1 C atom in the cell, or 1.3 on each nm²", "method": "Plane-wave PAW DFT in VASP 6.6.1, with its usual datasets at 450 eV. rev-vdW-DF2 made the structures, from the proposals of the learned potential PET-MAD. RPBE, BEEF-vdW and r²SCAN+rVV10 are single points on those, with all lengths scaled to each one's own lattice. The face is an ideal one, in a small cell with no other defect, and energies are electronic unless they say otherwise. The slab is Ir32Si32, 10.3 Å thick with its lowest 20 atoms held, in a cell of 0.79 nm² by 24.1 Å. Its k-mesh is 3×3 for structures and 4×4 shifted for energies, which are extrapolated from a Gaussian smearing of 0.2 eV, and have a dipole correction. The slab's runs have no spin, and each state was tested for a magnet from one start in rev-vdW-DF2. Against rev-vdW-DF2's, lengths are +0.6% in RPBE, +0.3% in BEEF-vdW, -0.5% in r²SCAN+rVV10. A depth is measured from the surface that a ball of radius 4 Å traces as it rolls over the film's nuclei. An atom is on the face where that is negative, shallow down to 2.15 Å, and deep from there to 4.3 Å.", "search": "PET-MAD relaxed 224 starts of the atom, on the face and under it, and found 30 minima that leave the other atoms on their sites. DFT relaxed the lowest few of each zone. A zone's state is the lowest that ended there. Any structure in which whole planes of the film had slid was set aside, even if lower, since these values are for the unfaulted film. PET-MAD then tried 96 bands between near minima, and 48 pushes of the atom. A top is the highest saddle that DFT converged on the lowest route that was found between two states, and was followed down on both sides. A route may begin at any site on the face whose depth is less than −0.8 Å, since moves along the face are taken to be easier. A lower state or route may exist, and a hop this near the face needn't have the bulk's barrier.", "known_errors": ["Our check against measurements, mostly quoted ones, had only lone atoms in pure metals, with no halogen and only two on a lattice site. It added the interstitials' zero-point energies. For the deepest H's energy against the enthalpy of solution in the bulk, in 14 cases (H), rev-vdW-DF2 was off by a mean 0.11 eV (24% of their mean size), and by 21% in the changes between them, which met our mark. The first figure is 42% in RPBE, 52% in BEEF-vdW and 23% in r²SCAN+rVV10. For the face's state against the deepest, beside the enthalpy of segregation, in 15 cases (C, S, Si and H), rev-vdW-DF2 was off by a mean 0.29 eV (23% of their mean size), and by 56% in the changes between them, which missed our mark. The first figure is 25% in RPBE, 25% in BEEF-vdW and 30% in r²SCAN+rVV10. Those on a lattice site were off by 0.70 eV (50%) and 0.75 eV (79%), against measurements that we had marked beforehand as weak.", "For the barriers against measured ones, most of which are of diffusion in the bulk and were set beside the inner hop's, in 15 cases (C, H, N and O), rev-vdW-DF2 was off by a mean 0.24 eV (18% of their mean size), and by 34% in the changes between them, which missed our mark. The first figure is 17% in RPBE, 19% in BEEF-vdW and 19% in r²SCAN+rVV10.", "In random samples, the differences between a case's states and tops moved by a mean 0.01 eV (1% of their mean size) and at most 0.10 eV, in 174 cases, with two more k-points each way in rev-vdW-DF2. Lone atoms' formation energies then moved by a mean 0.01 eV (1% of their mean size) and at most 0.14 eV, in 171 cases. The Bader charges' grid wasn't tested.", "Our DFT code, a second code with its own datasets, differed on the energies between states and tops by a mean 0.02 eV (1% of their mean size) and at most 0.14 eV, in 122 cases, and in r²SCAN+rVV10 by a mean 0.02 eV (1% of their mean size) and at most 0.15 eV, in 122 cases. It didn't repeat the formation energies.", "On lattice sites, a larger slab moved those differences in rev-vdW-DF2 by a mean 0.11 eV (13% of their mean size) and at most 0.53 eV, in 18 cases, and the formation energies by a mean 0.09 eV (5% of their mean size) and at most 0.59 eV, in 20 cases.", "Between the atoms, a larger slab moved those differences in rev-vdW-DF2 by a mean 0.08 eV (4% of their mean size) and at most 0.37 eV, in 9 cases, and the formation energies by a mean 0.05 eV (4% of their mean size) and at most 0.20 eV, in 9 cases.", "With three times the starts, on the same potential, 1 of 119 states and 1 of 15 tops were new or over 0.05 eV lower."], "states": {"on the face": {"formation_energy_eV": {"from": "CH4 less 2 H2, in the gas", "rev-vdW-DF2": 2.77, "RPBE": 3.04, "BEEF-vdW": 2.81, "r²SCAN+rVV10": 2.89, "range": "0.27 eV, 9% of their mean size", "signs": "agree"}, "in_rev-vdW-DF2": {"depth_Å": -0.96, "height_over_the_clean_face's_outermost_atoms_Å": 0.75, "nearest_neighbours_Å": {"Si": [1.85, 1.86], "Ir": [2.19, 2.19]}, "bader_charge_e": -1.51, "largest_move_of_a_film_atom_Å": 0.25, "strain_energy_of_the_film_without_its_guests_on_the_structures_mesh_eV": 0.46, "wavenumbers_cm-1": "294 498 769", "it_and_its_neighbours_Å": "C 0.00 0.00 0.75; Si -1.53 0.88 0.20; Si 1.62 -0.74 0.21; Ir 0.70 1.36 -0.82; Ir -0.55 -1.13 -1.04"}}, "shallow": {"formation_energy_eV": {"from": "CH4 less 2 H2, in the gas", "rev-vdW-DF2": 3.38, "RPBE": 3.75, "BEEF-vdW": 3.64, "r²SCAN+rVV10": 3.69, "range": "0.37 eV, 10% of their mean size", "signs": "agree"}, "energy_over_that_on_the_face_eV": {"rev-vdW-DF2": 0.62, "RPBE": 0.71, "BEEF-vdW": 0.83, "r²SCAN+rVV10": 0.8, "range": "0.21 eV, 28% of their mean size", "signs": "agree"}, "in_rev-vdW-DF2": {"depth_Å": 1.82, "height_over_the_clean_face's_outermost_atoms_Å": -2.39, "nearest_neighbours_Å": {"Ir": [1.93, 1.96, 2.06], "Si": [1.95, 2.28]}, "bader_charge_e": -0.96, "largest_move_of_a_film_atom_Å": 0.4, "strain_energy_of_the_film_without_its_guests_on_the_structures_mesh_eV": 1.06, "wavenumbers_cm-1": "363 517 804", "it_and_its_neighbours_Å": "C 0.00 0.00 -2.39; Ir 0.49 -0.14 -0.52; Si -1.01 -1.66 -2.52; Ir -0.93 0.99 -3.81; Ir 1.50 -1.02 -3.36; Si -0.43 2.02 -1.43"}}, "deep": {"formation_energy_eV": {"from": "CH4 less 2 H2, in the gas", "rev-vdW-DF2": 3.33, "RPBE": 3.69, "BEEF-vdW": 3.61, "r²SCAN+rVV10": 3.63, "range": "0.36 eV, 10% of their mean size", "signs": "agree"}, "energy_over_that_on_the_face_eV": {"rev-vdW-DF2": 0.56, "RPBE": 0.65, "BEEF-vdW": 0.8, "r²SCAN+rVV10": 0.74, "range": "0.24 eV, 35% of their mean size", "signs": "agree"}, "in_rev-vdW-DF2": {"depth_Å": 3.73, "height_over_the_clean_face's_outermost_atoms_Å": -4.55, "nearest_neighbours_Å": {"Si": [1.95, 2.26], "Ir": [1.96, 1.97, 2.06]}, "bader_charge_e": -1.02, "largest_move_of_a_film_atom_Å": 0.55, "strain_energy_of_the_film_without_its_guests_on_the_structures_mesh_eV": 1.03, "wavenumbers_cm-1": "385 515 791", "it_and_its_neighbours_Å": "C 0.00 0.00 -4.55; Si -1.35 -1.40 -4.43; Ir 1.21 -0.69 -3.16; Ir -0.30 0.52 -6.42; Ir -1.32 1.21 -3.53; Si 2.07 0.06 -5.45"}}}, "barriers": {"rates": "By transition-state theory for one atom, at kT/h over the highest in free energy of the top and the two states, with no tunnelling or count of equivalent paths. Only that atom vibrates, harmonically and as in rev-vdW-DF2, with modes under 50 cm⁻¹ raised to that. At a top it has the two modes across its own motion.", "°C": [200, 300, 400], "from the face to the shallow state": {"route": "PET-MAD's route has 2 saddles, of which DFT tried the highest 2. DFT tried the tops of 3 routes.", "inward": {"barrier_eV": {"rev-vdW-DF2": 1.4, "RPBE": 1.54, "BEEF-vdW": 1.59, "r²SCAN+rVV10": 1.68, "range": "0.28 eV, 18% of their mean size"}, "rev-vdW-DF2_zero_point_change_to_the_top_eV": -0.03, "rev-vdW-DF2_prefactor_at_300_°C_per_s": "7.1e+12", "log10_rate_constant_per_s": {"rev-vdW-DF2": [-1.8, 0.8, 2.6], "RPBE": [-3.2, -0.4, 1.6], "BEEF-vdW": [-3.8, -0.8, 1.2], "r²SCAN+rVV10": [-4.8, -1.7, 0.5], "range": [3.0, 2.5, 2.1]}}, "outward": {"barrier_eV": {"rev-vdW-DF2": 0.79, "RPBE": 0.83, "BEEF-vdW": 0.76, "r²SCAN+rVV10": 0.88, "range": "0.12 eV, 15% of their mean size"}, "rev-vdW-DF2_zero_point_change_to_the_top_eV": -0.04, "rev-vdW-DF2_prefactor_at_300_°C_per_s": "8.5e+12", "log10_rate_constant_per_s": {"rev-vdW-DF2": [4.9, 6.4, 7.4], "RPBE": [4.5, 6.0, 7.0], "BEEF-vdW": [5.2, 6.6, 7.6], "r²SCAN+rVV10": [3.9, 5.5, 6.7], "range": [1.3, 1.1, 0.9]}}, "top_in_rev-vdW-DF2": {"depth_Å": 1.12, "height_over_the_clean_face's_outermost_atoms_Å": -1.65, "nearest_neighbours_Å": {"Ir": [1.92, 2.16, 2.22], "Si": [2.04, 2.19]}, "bader_charge_e": -0.93, "largest_move_of_a_film_atom_Å": 0.96, "strain_energy_of_the_film_without_its_guests_on_the_structures_mesh_eV": 1.98, "wavenumbers_cm-1": "451 613", "it_and_its_neighbours_Å": "C 0.00 0.00 -1.65; Ir -0.36 -0.75 0.08; Si -1.35 1.52 -1.51; Ir 0.68 -1.38 -3.17; Si 2.18 -0.20 -1.56; Ir 0.97 1.72 -0.64"}, "minima_on_its_two_sides_in_rev-vdW-DF2": {"outer": {"is": "shallow", "depth_Å": 0.98, "eV_against_the_top_on_the_structures_mesh": -0.08}, "inner": {"is": "shallow", "depth_Å": 1.22, "eV_against_the_top_on_the_structures_mesh": -0.08}}}, "from the shallow state to the deep state": {"route": "PET-MAD's route has 6 saddles, of which DFT tried the highest 4. DFT tried the tops of 3 routes.", "inward": {"barrier_eV": {"rev-vdW-DF2": 1.47, "RPBE": 1.41, "BEEF-vdW": 1.4, "r²SCAN+rVV10": 1.6, "range": "0.20 eV, 14% of their mean size"}, "rev-vdW-DF2_zero_point_change_to_the_top_eV": -0.02, "rev-vdW-DF2_prefactor_at_300_°C_per_s": "7.1e+12", "log10_rate_constant_per_s": {"rev-vdW-DF2": [-2.6, 0.1, 2.0], "RPBE": [-2.0, 0.6, 2.5], "BEEF-vdW": [-1.9, 0.7, 2.5], "r²SCAN+rVV10": [-4.0, -1.1, 1.0], "range": [2.1, 1.8, 1.5]}}, "outward": {"barrier_eV": {"rev-vdW-DF2": 1.52, "RPBE": 1.46, "BEEF-vdW": 1.43, "r²SCAN+rVV10": 1.66, "range": "0.23 eV, 15% of their mean size"}, "rev-vdW-DF2_zero_point_change_to_the_top_eV": -0.02, "rev-vdW-DF2_prefactor_at_300_°C_per_s": "7.3e+12", "log10_rate_constant_per_s": {"rev-vdW-DF2": [-3.2, -0.4, 1.6], "RPBE": [-2.6, 0.2, 2.1], "BEEF-vdW": [-2.2, 0.4, 2.3], "r²SCAN+rVV10": [-4.7, -1.6, 0.6], "range": [2.5, 2.0, 1.7]}}, "top_in_rev-vdW-DF2": {"depth_Å": 3.7, "height_over_the_clean_face's_outermost_atoms_Å": -4.48, "nearest_neighbours_Å": {"Si": [1.78], "Ir": [1.89, 2.08, 2.11]}, "bader_charge_e": -1.05, "largest_move_of_a_film_atom_Å": 0.97, "strain_energy_of_the_film_without_its_guests_on_the_structures_mesh_eV": 2.48, "wavenumbers_cm-1": "500 879", "it_and_its_neighbours_Å": "C 0.00 0.00 -4.48; Si 0.30 -1.75 -4.63; Ir 0.15 1.54 -3.38; Ir 1.03 0.49 -6.22; Ir -1.79 -0.54 -3.50"}, "minima_on_its_two_sides_in_rev-vdW-DF2": {"outer": {"is": "deep", "depth_Å": 3.28, "eV_against_the_top_on_the_structures_mesh": -0.39}, "inner": {"is": "deep", "depth_Å": 3.73, "eV_against_the_top_on_the_structures_mesh": -1.48}}}}, "doubts": ["Some of these results are doubtful; see the notes after them."], "notes_on_the_results": {"doubts": ["The shallow state has a whole plane of the film shifted sideways by 0.3 Å, so its energy may depend on the slab's size.", "The deep state has a whole plane of the film shifted sideways by 0.4 Å, so its energy may depend on the slab's size.", "The top before the deep state has a whole plane of the film shifted sideways by 0.4 Å, so its energy may depend on the slab's size."]}, "run_times": ["rev-vdW-DF2 single points on a crystal at several volumes in VASP (8 atoms): 931 s on 16 vCPUs (AMD EPYC).", "RPBE single points on a crystal at several volumes in VASP (8 atoms): 225 s on 16 vCPUs (AMD EPYC).", "BEEF-vdW single points on a crystal at several volumes in VASP (8 atoms): 875 s on 16 vCPUs (AMD EPYC).", "r²SCAN+rVV10 single points on a crystal at several volumes in VASP (8 atoms): 589 s on 16 vCPUs (AMD EPYC).", "a search with the learned potential PET-MAD, 6 runs (64 to 65 atoms): 16 to 3,920 s each on 16 vCPUs (AMD EPYC, Intel Xeon).", "rev-vdW-DF2 relaxation of a slab in VASP, with the learned potential PET-MAD choosing the steps, 14 runs (64 to 65 atoms): 499 to 1,583 s each on 16 vCPUs (AMD EPYC, Intel Xeon).", "rev-vdW-DF2 single point on a slab in VASP, with Bader's charges by critic2, 6 runs (64 to 65 atoms): 427 to 1,123 s each on 16 vCPUs (AMD EPYC, Intel Xeon).", "RPBE, BEEF-vdW and r²SCAN+rVV10 single points on a slab in VASP, 6 runs (64 to 65 atoms): 1,478 to 2,618 s each on 16 vCPUs (AMD EPYC, Intel Xeon).", "rev-vdW-DF2 test for spin in VASP (64 atoms): 1,241 s on 16 vCPUs (AMD EPYC).", "rev-vdW-DF2 test for spin, force constants of a guest, and single point without it in VASP, 5 runs (65 atoms): 2,062 to 3,775 s each on 16 vCPUs (AMD EPYC, Intel Xeon).", "rev-vdW-DF2 search for a saddle in VASP, with the learned potential PET-MAD choosing the steps, 13 runs (65 atoms): 937 to 2,706 s each on 16 vCPUs (AMD EPYC, Intel Xeon).", "rev-vdW-DF2 relaxations from a saddle's two sides in VASP, with the learned potential PET-MAD choosing the steps, 3 runs (65 atoms): 1,469 to 3,468 s each on 16 vCPUs (AMD EPYC, Intel Xeon).", "rev-vdW-DF2 band between two minima in VASP, with the learned potential PET-MAD choosing the steps (65 atoms): 8,585 s on 32 vCPUs (Intel Xeon).", "rev-vdW-DF2 relaxation of a molecule, and its single points in four functionals, in VASP, 2 runs (2 to 5 atoms): 132 to 153 s each on 16 vCPUs (AMD EPYC)."]}